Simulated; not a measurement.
{"formula": "LaYAg2Sn2", "space_group": "P3m1", "property": "plasma frequency and Fermi velocity", "method": {"name": "r²SCAN", "program": "The DFT code and BoltzTraP2 26.3.1", "known_error": "In our tests on 28 metals, its plasma frequencies missed the measured ones by 13% in the median and were mostly too high, most of all in the magnets Fe and FeSn, at 1.7 and 2.6 times the measured."}, "notes": ["BoltzTraP2 interpolated the bands from 419 irreducible k-points. The sums over the Fermi surface are at 300 K, without spin–orbit coupling. The plasma frequency is Drude's, unscreened. All electrons are taken to have one mean free path λ, which isn't calculated. Correlations that make electrons heavier are left out."], "caution": "Some of these results are doubtful; see the notes after them.", "structure": {"cell": {"a": 4.753, "c": 7.761}, "sites": [["La", "1a", 0, 0, 0], ["Y", "1a", 0, 0, 0.4971], ["Ag", "1b", "1/3", "2/3", 0.3199], ["Ag", "1c", "2/3", "1/3", 0.7715], ["Sn", "1b", "1/3", "2/3", 0.7092], ["Sn", "1c", "2/3", "1/3", 0.229]], "relaxed_in": "r²SCAN", "starting_structure": "a calculated one from the Open Quantum Materials Database"}, "values": {"plasma_frequency_eV": 1.49, "rms_fermi_velocity_1e5_m_per_s": 4.17, "resistivity_times_mean_free_path_1e-16_ohm_m2": 107, "lowest_plasma_frequency_eV": 0.98, "highest_plasma_frequency_eV": 1.68, "resistivity_times_mean_free_path_along_best_axis_1e-16_ohm_m2": 87.2, "resistivity_times_mean_free_path_along_worst_axis_1e-16_ohm_m2": 192}, "ground_state": {"method": "r²SCAN", "program": "dft", "energy_above_hull_meV_per_atom": 1, "magnetic_order": "none"}, "notes_on_the_results": {"notes": ["The plasma frequency is 1.68 eV in the ab plane and 0.98 along c, with a root mean square of 1.49. On their own k-mesh, these sums have 0.12 states per eV and atom at the Fermi level.", "The resistivity times λ is 87.2 × 10⁻¹⁶ Ω m² in the ab plane and 192 along c, with a harmonic mean of 107.", "In this method it has few carriers, whose number rests on a slight overlap of the bands, so these figures are only rough."]}, "run_times": {"this_property": ["r²SCAN single point with band energies, 2 runs (6 atoms, 320 k-points): 22 s (bands at 69 k-points) and 31 s (bands at 173 k-points) on 4 vCPUs (AMD EPYC).", "r²SCAN single point with band energies, 3 runs (6 atoms, 320 k-points): from 15 s (bands at 320 k-points) to 18 s (bands at 419 k-points) on 16 vCPUs (AMD EPYC), summing to 48 s.", "BoltzTraP2, band interpolation and Boltzmann transport, 3 runs (6 atoms, 4 bands): from 3 s (69 irreducible k-points) to 4 s (419 irreducible k-points) on 4 vCPUs (AMD EPYC), summing to 10 s.", "Together these used 17 vCPU-minutes."]}}